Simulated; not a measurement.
{"material": "amorphous SiO₂/largely crystalline HfO₂ with an oxide layer of 50% Gd and 50% Sm, at 3.6×10¹⁴ cations/cm²", "family": "thinner and thicker dipole layers between amorphous silica and largely crystalline hafnia", "design": {"dopant": "Sm", "codopant": "Gd", "share": 50, "cations": 4}, "added_cations_1e14_per_cm2": {"Gd": 1.81, "Sm": 1.81}, "method": "Learned potentials made this structure. NEP89 quenched the two films, and PET-MAD relaxed them, and then, with every mass set to 25 u, melted the middle of the stack at 5000 K, held it at 3200 K for 4.5 ps, cooled it to 1400 K in 9 ps and then to 100 K, and relaxed it. r²SCAN in VASP at 420 eV (PAW, Γ point, dipole correction) then relaxed it for up to 12 steps, towards 0.12 eV/Å. Atoms tagged 0 stayed where the potentials put them, and those tagged 2 moved as one body. A threshold shift is the vacuum step of a blank, which is the same stack with a layer of HfO₂, less this stack's. The learned potential is poor for open 4f shells, so it melted Y in place of Gd, and only the DFT relaxation tells the two apart. There Gd is trivalent, with its 4f electrons held in the core, so their levels are left out of the gap. The learned potential is poor for open 4f shells, so it melted Y in place of Sm, and only the DFT relaxation tells the two apart. There Sm is trivalent, with its 4f electrons held in the core, so their levels are left out of the gap. Our DFT code has no PAW file of Eu, Gd or Yb with 4f in the core, so VASP calculated these cells. The undoped ones are our DFT code's. The blank's layer has as many cations as this one. What HSE06 adds to the blank is taken from a blank with eight. No cell was tested for whether bonds still join the silica to the hafnia.", "check_against_measurements": "At this dose the method failed its check. With La, Al and Y, mean shifts from the blank were 0.165 V off, where predicting no shift gives 0.166, though the three came out in the measured order. From the stack with no layer, which wasn't the check's zero, they were 0.05 V off. The measured values were interpolated or scaled from other doses, and the other elements and quantities are unchecked at this one. Measured with Gd alone, in other stacks: about −0.35 V from a cap of unknown dose, though +0.11 V without the gate's silicon overlayer (Caraveo-Frescas et al., Applied Physics Letters, 2012). No measured shift was compared for Sm.", "limits": "There is no silicon channel, gate metal or fixed charge, and the layer was put at the interface by hand. The potentials have no explicit long-range electrostatics. PET-MAD's energies favour large dipoles more than r²SCAN's do, so it probably exaggerates differences between layers. The slab's free faces can set its gap. The melt's height is fixed by an assumed volume for each oxide, which the added thickness mostly repeats.", "note": "This is one small glass. Its step scatters from glass to glass by 0.6 to 1.2 V, depending on the layer, so only the mean of many is a prediction. A state's shares are of its weight inside VASP's PAW spheres, and another division would give other shares.", "caution": "Some of these results are doubtful; see the notes after them.", "zero_of_the_shifts": "The blank only adds HfO₂ to HfO₂, which should shift nothing, yet its vacuum step lies 0.21 ± 0.05 V from that of the stack with no layer, for an unknown cause. So the zero of these shifts is unsure by about that much, and those from the blank were mostly more negative than the measured ones.", "threshold_shift_of_all_cells_V": {"mean": -0.301, "standard_error": 0.076, "cells": 128, "mean_from_the_stack_with_no_layer": -0.088}, "r2SCAN": {"vacuum_step_hafnia_less_silica_eV": -1.991, "slab_gap_eV": 4.165, "highest_filled_state_shares": {"O": 0.92, "Si": 0.0, "Hf": 0.03, "Gd": 0.04, "Sm": 0.0}, "lowest_empty_state_shares": {"O": 0.14, "Si": 0.0, "Hf": 0.86, "Gd": 0.0, "Sm": 0.0}, "threshold_shift_V": 0.324, "largest_force_left_eV_per_angstrom": 0.087, "dopants": {"Gd": {"effective_coordination_number": 5.28, "oxygen_bond_angstrom": 2.291, "share_of_its_oxygens_on_Si": 0.27, "share_of_its_oxygens_on_Hf": 0.91}, "Sm": {"effective_coordination_number": 5.66, "oxygen_bond_angstrom": 2.327, "share_of_its_oxygens_on_Si": 0.2, "share_of_its_oxygens_on_Hf": 0.8}}, "Si_O_Si_bridges": 44, "oxygens_on_one_Si": 8, "O_O_bonds": 0}, "structure_from_the_learned_potentials": {"cell_angstrom": [10.5, 10.5, 28.0], "elements": "O O O Si O O Si O O Si Si Si O O Si Si O Si O Si O Si Si Si O O Si O Si O O O Si Si O O Si O O Si O O Si O O O O O O O O O O Si O Si Si O O Si O O O O O O O O Si O O O O O O O Hf Hf Hf Hf Hf Hf O Hf O Hf O O O O Hf O Hf O O O Hf O O Hf O O O O O O Hf Hf O O O O Hf Hf O O O O O O O O O O Hf O O O O O Hf Hf Hf Hf O Hf O Hf O O O O O Hf Gd Sm Sm O O O O O Gd O", "tags": "1001000010000011101111011111001000101000010000101111001100011000011101012112222121111112122211222211221111112121212121112122212122112222121212211111111111", "positions_angstrom": [[1.343, 10.063, 12.784], [1.394, 6.51, 7.494], [8.62, 4.161, 5.237], [0.513, 6.721, 11.065], [8.257, 10.079, 8.777], [5.277, 7.773, 5.709], [3.845, 8.242, 6.277], [9.301, 0.424, 6.675], [5.083, 8.124, 10.389], [4.896, 7.31, 8.987], [1.675, 0.043, 8.863], [8.517, 4.153, 8.365], [9.757, 8.275, 7.408], [2.667, 0.768, 7.826], [7.331, 0.635, 9.766], [4.728, 3.013, 14.378], [7.478, 1.063, 13.956], [6.628, 7.547, 6.563], [4.212, 5.959, 9.636], [2.556, 0.12, 11.896], [4.864, 2.898, 12.728], [7.791, 0.068, 12.688], [4.367, 3.67, 6.28], [5.385, 9.448, 11.28], [8.074, 0.786, 11.224], [10.138, 5.47, 11.628], [8.537, 5.193, 11.408], [0.025, 8.084, 11.743], [2.022, 5.938, 6.112], [6.277, 7.185, 8.13], [5.925, 10.404, 10.107], [3.202, 4.806, 6.145], [3.911, 0.792, 6.815], [8.727, 9.536, 7.326], [4.244, 2.27, 10.132], [3.847, 7.892, 7.881], [0.067, 9.072, 12.99], [3.892, 2.138, 5.857], [4.679, 3.568, 7.869], [0.535, 7.675, 8.215], [0.061, 2.708, 6.406], [7.533, 6.415, 11.722], [7.195, 4.681, 5.907], [7.486, 8.92, 6.495], [1.434, 8.998, 8.459], [0.747, 5.16, 5.395], [6.402, 2.057, 18.017], [3.81, 9.864, 6.034], [0.049, 6.932, 9.54], [6.711, 2.122, 9.332], [9.157, 9.818, 13.121], [2.674, 1.706, 12.208], [7.202, 4.192, 7.445], [10.064, 4.243, 6.057], [7.985, 4.193, 12.621], [3.521, 5.733, 11.122], [5.148, 2.332, 8.798], [7.341, 6.294, 5.846], [0.371, 0.977, 8.662], [3.712, 2.776, 11.577], [2.175, 0.01, 10.348], [2.702, 7.331, 5.522], [9.688, 4.899, 7.508], [8.979, 2.593, 8.482], [5.714, 4.137, 5.429], [2.12, 6.574, 11.232], [3.014, 4.191, 11.283], [8.33, 4.699, 9.864], [9.943, 1.676, 7.53], [6.552, 9.492, 12.435], [5.21, 1.019, 7.811], [4.007, 9.896, 12.027], [10.054, 0.85, 22.763], [3.023, 9.553, 14.998], [10.095, 1.797, 18.807], [1.305, 3.243, 20.747], [3.058, 4.66, 21.228], [1.305, 1.998, 22.335], [8.311, 7.242, 22.338], [10.032, 5.432, 17.161], [6.557, 4.661, 21.228], [8.2, 3.026, 18.466], [6.6, 9.751, 19.199], [8.09, 8.476, 18.541], [1.476, 4.327, 17.088], [1.184, 3.286, 15.153], [6.646, 4.345, 19.139], [8.316, 8.492, 20.755], [5.974, 4.056, 14.662], [1.307, 5.771, 20.948], [10.058, 9.906, 21.241], [1.309, 8.492, 20.755], [1.432, 2.946, 18.604], [4.57, 5.998, 12.321], [10.061, 8.539, 22.717], [3.056, 8.54, 22.711], [8.306, 1.995, 22.333], [3.055, 3.293, 22.703], [3.307, 7.396, 18.415], [6.341, 5.628, 13.155], [10.056, 3.291, 22.708], [4.806, 0.522, 20.944], [10.076, 9.456, 19.02], [8.237, 4.309, 16.921], [8.386, 9.743, 17.029], [1.0, 6.956, 17.4], [2.99, 5.724, 17.356], [1.86, 8.175, 15.512], [4.808, 5.775, 20.94], [1.11, 1.823, 16.642], [6.554, 3.292, 22.699], [2.97, 4.446, 19.157], [3.055, 9.909, 21.237], [4.859, 8.824, 18.599], [3.061, 6.098, 22.756], [3.241, 2.057, 18.261], [8.309, 0.518, 20.949], [10.069, 4.398, 18.938], [10.46, 2.307, 14.082], [3.152, 3.369, 14.727], [3.056, 0.852, 22.759], [8.712, 6.858, 17.544], [1.304, 0.52, 20.95], [4.804, 3.248, 20.744], [6.556, 9.909, 21.236], [4.967, 10.008, 17.038], [6.558, 6.098, 22.755], [2.994, 9.788, 19.128], [8.312, 3.243, 20.747], [8.309, 5.771, 20.944], [10.045, 0.462, 17.331], [4.883, 3.278, 18.631], [4.805, 1.998, 22.329], [4.81, 7.244, 22.334], [10.057, 6.096, 22.76], [10.058, 4.658, 21.232], [10.221, 4.687, 15.282], [1.308, 7.243, 22.339], [4.948, 1.683, 15.303], [6.559, 8.54, 22.708], [1.228, 9.635, 16.986], [4.808, 8.497, 20.752], [6.554, 0.852, 22.757], [1.48, 8.517, 18.681], [8.548, 3.07, 14.468], [6.724, 0.626, 16.209], [3.225, 0.644, 16.375], [6.261, 7.49, 18.062], [2.991, 6.545, 15.59], [6.739, 6.636, 14.72], [0.337, 8.201, 14.325], [8.65, 1.793, 16.615], [6.635, 5.823, 16.662], [4.73, 4.72, 17.22]]}, "structure_after_r2SCAN": {"cell_angstrom": [10.5, 10.5, 28.0], "elements": "O O O Si O O Si O O Si Si Si O O Si Si O Si O Si O Si Si Si O O Si O Si O O O Si Si O O Si O O Si O O Si O O O O O O O O O O Si O Si Si O O Si O O O O O O O O Si O O O O O O O Hf Hf Hf Hf Hf Hf O Hf O Hf O O O O Hf O Hf O O O Hf O O Hf O O O O O O Hf Hf O O O O Hf Hf O O O O O O O O O O Hf O O O O O Hf Hf Hf Hf O Hf O Hf O O O O O Hf Gd Sm Sm O O O O O Gd O", "tags": "1001000010000011101111011111001000101000010000101111001100011000011101012112222121111112122211222211221111112121212121112122212122112222121212211111111111", "positions_angstrom": [[1.375, 10.162, 12.809], [1.394, 6.51, 7.494], [8.62, 4.161, 5.237], [0.553, 6.792, 11.032], [8.257, 10.079, 8.777], [5.277, 7.773, 5.709], [3.845, 8.242, 6.277], [9.301, 0.424, 6.675], [5.099, 8.148, 10.375], [4.896, 7.31, 8.987], [1.675, 0.043, 8.863], [8.517, 4.153, 8.365], [9.757, 8.275, 7.408], [2.667, 0.768, 7.826], [7.35, 0.662, 9.718], [4.938, 3.084, 14.207], [7.634, 1.169, 13.799], [6.628, 7.547, 6.563], [4.231, 5.956, 9.636], [2.592, 0.16, 11.883], [5.018, 2.949, 12.565], [7.873, 0.109, 12.585], [4.367, 3.67, 6.28], [5.416, 9.479, 11.247], [8.158, 0.804, 11.134], [10.146, 5.604, 11.661], [8.563, 5.325, 11.343], [0.153, 8.234, 11.598], [2.022, 5.938, 6.112], [6.277, 7.185, 8.13], [5.947, 10.437, 10.079], [3.202, 4.806, 6.145], [3.911, 0.792, 6.815], [8.727, 9.536, 7.326], [4.202, 2.251, 10.092], [3.847, 7.892, 7.881], [0.129, 9.12, 12.919], [3.892, 2.138, 5.857], [4.679, 3.568, 7.869], [0.535, 7.675, 8.215], [0.061, 2.708, 6.406], [7.552, 6.557, 11.604], [7.195, 4.681, 5.907], [7.486, 8.92, 6.495], [1.434, 8.998, 8.459], [0.747, 5.16, 5.395], [6.642, 2.093, 17.786], [3.81, 9.864, 6.034], [0.045, 6.905, 9.519], [6.709, 2.157, 9.333], [9.196, 9.808, 13.065], [2.765, 1.735, 12.242], [7.202, 4.192, 7.445], [10.064, 4.243, 6.057], [8.0, 4.35, 12.55], [3.541, 5.751, 11.117], [5.148, 2.332, 8.798], [7.341, 6.294, 5.846], [0.371, 0.977, 8.662], [3.763, 2.8, 11.536], [2.157, 0.046, 10.357], [2.702, 7.331, 5.522], [9.688, 4.899, 7.508], [8.979, 2.593, 8.482], [5.714, 4.137, 5.429], [2.149, 6.598, 11.218], [3.034, 4.21, 11.297], [8.368, 4.744, 9.844], [9.943, 1.676, 7.53], [6.597, 9.563, 12.395], [5.21, 1.019, 7.811], [4.037, 9.932, 11.98], [10.31, 0.873, 22.444], [3.247, 9.367, 14.704], [10.375, 1.806, 18.579], [1.56, 3.266, 20.428], [3.313, 4.684, 20.909], [1.56, 2.021, 22.016], [8.566, 7.266, 22.019], [10.265, 5.462, 16.912], [6.812, 4.685, 20.908], [8.453, 3.039, 18.197], [6.859, 9.814, 18.873], [8.35, 8.505, 18.268], [1.661, 4.327, 16.828], [1.37, 3.375, 14.881], [6.888, 4.388, 18.823], [8.572, 8.515, 20.436], [6.11, 4.188, 14.498], [1.562, 5.794, 20.628], [10.313, 9.93, 20.922], [1.564, 8.516, 20.436], [1.666, 2.949, 18.322], [4.589, 6.047, 12.308], [10.316, 8.562, 22.398], [3.312, 8.564, 22.392], [8.562, 2.019, 22.014], [3.31, 3.316, 22.384], [3.567, 7.472, 17.944], [6.404, 5.78, 13.064], [10.311, 3.315, 22.389], [5.061, 0.546, 20.625], [10.353, 9.507, 18.755], [8.51, 4.298, 16.62], [8.739, 9.7, 16.745], [1.23, 6.948, 17.194], [3.192, 5.704, 17.067], [2.021, 8.079, 15.263], [5.063, 5.798, 20.621], [1.289, 1.861, 16.36], [6.809, 3.315, 22.38], [3.195, 4.481, 18.86], [3.31, 9.932, 20.918], [5.1, 8.862, 18.301], [3.316, 6.121, 22.437], [3.465, 2.09, 17.975], [8.564, 0.542, 20.63], [10.289, 4.414, 18.671], [10.618, 2.396, 13.865], [3.353, 3.346, 14.582], [3.311, 0.876, 22.44], [8.954, 6.853, 17.355], [1.559, 0.544, 20.631], [5.059, 3.272, 20.425], [6.811, 9.933, 20.917], [5.114, 10.011, 16.75], [6.813, 6.122, 22.436], [3.244, 9.79, 18.854], [8.567, 3.266, 20.428], [8.564, 5.795, 20.625], [10.315, 0.485, 17.091], [5.112, 3.274, 18.333], [5.06, 2.022, 22.01], [5.065, 7.268, 22.015], [10.312, 6.12, 22.441], [10.313, 4.681, 20.913], [10.46, 4.806, 15.016], [1.563, 7.267, 22.02], [5.225, 1.755, 15.085], [6.814, 8.564, 22.389], [1.459, 9.629, 16.691], [5.063, 8.52, 20.433], [6.809, 0.875, 22.438], [1.739, 8.552, 18.382], [8.698, 3.184, 14.328], [6.968, 0.548, 15.995], [3.383, 0.668, 15.934], [6.531, 7.555, 17.826], [3.019, 6.368, 15.257], [6.852, 6.792, 14.601], [0.413, 8.17, 14.195], [8.895, 1.801, 16.462], [6.861, 5.822, 16.501], [4.926, 4.724, 16.955]]}, "notes_on_the_results": {"known_limit": "Where our DFT code holds a lanthanide's 4f shell in the core, it uses pslibrary's PAW files with an added f projector. That projector was set by agreement with VASP, so a repeat in VASP isn't wholly independent. "}, "run_times": ["melt and quench of 2 cells with the learned potential PET-MAD, 64 runs (154 atoms): 2,703 to 4,880 s each on 4 vCPUs (AMD EPYC).", "r²SCAN relaxation in VASP, 128 runs (154 atoms): 825 to 3,685 s each on 16 vCPUs (AMD EPYC, Intel Xeon).", "HSE06 single point in VASP, 4 runs (154 atoms): 1,452 to 1,565 s each on 16 vCPUs (AMD EPYC)."]}